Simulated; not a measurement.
{"formula": "K2NaFeF6", "space_group": "Fm-3m", "property": "lattice thermal conductivity", "of": {"temperature_K": 300}, "method": {"name": "harmonic phonons by finite displacements in r²SCAN+U", "program": "Our DFT code for the forces and phonopy 4.13 for the interpolation, with our own scripts for the force constants and sums", "known_error": "In our tests of r²SCAN, 11 of 136 crystals with a measured structure had an imaginary mode, and in 7 crystals whose lowest mode was at 20i to 73i cm⁻¹, VASP's lay within 9 cm⁻¹ of it."}, "notes": ["Its magnetic state has less symmetry than its space group, as has any distortion that comes with it, which can split modes, and where it makes two kinds of one named point, the softer is listed.", "The remaining notes are on the crystal's structure and ground state.", "In our tests on five chlorides and bromides, the gap in r²SCAN with a U was up to 1.5 eV too narrow. We have tested no fluoride, whose gap may be several eV too narrow.", "r²SCAN+U can choose the wrong magnetic order, or give one to a crystal that really has none."], "caution": "Some of these results are doubtful; see the notes after them.", "values": {"conductivity_W_per_m_K": null}, "structure": {"cell": {"a": 8.293}, "sites": [["K", "8c", 0.25, 0.25, 0.25], ["Na", "4a", 0, 0, 0], ["Fe", "4b", 0.5, 0.5, 0.5], ["F", "24e", 0.2666, 0, 0]], "relaxed_in": "r²SCAN+U (U = 2.5 eV on Fe)", "starting_structure": "a calculated one from the Materials Project"}, "ground_state": {"method": "r²SCAN+U", "program": "our DFT code", "energy_above_hull_meV_per_atom": 0, "magnetic_order": "antiferromagnetic"}, "notes_on_the_results": {"notes": ["No conductivity was calculated, since the Boltzmann equation needs every phonon to be real.", "There are imaginary modes at 3 of the 4 wavevectors that were calculated. The lowest calculated mode is 38i cm⁻¹ at Γ. It has 100% of its kinetic energy on F. F moves furthest. So the crystal would distort at 0 K, unless zero-point motion prevents it. Heat can make such a structure stable, which harmonic phonons can't show."]}, "run_times": {"this_property": ["Our DFT code, r²SCAN+U single point (20 atoms, 32 k-points, spin-polarised): 20 s on 4 vCPUs (AMD EPYC).", "Our DFT code, r²SCAN+U single point, 29 runs (spin-polarised): from 9 s (20 atoms, 32 k-points) to 19 s (40 atoms, 16 k-points) on 16 vCPUs (AMD EPYC), summing to 6.7 min.", "Our DFT code, PBEsol+U single point, 2 runs (20 atoms, spin-polarised): 11 s (36 k-points) and 17 s (150 k-points) on 4 vCPUs (AMD EPYC).", "Our DFT code, PBEsol+U relaxation (20 atoms, 36 k-points, spin-polarised, 5 steps): 16 s on 4 vCPUs (AMD EPYC).", "Our DFT code, PBEsol+U single point with band energies, 2 runs (20 atoms, 150 k-points, spin-polarised): 12 s (bands at 21 k-points) and 18 s (bands at 65 k-points) on 16 vCPUs (AMD EPYC).", "Our DFT code, PBEsol+U DFPT permittivity and Born charges with their ground state (20 atoms, 36 k-points, further k-points of its own for the field's response, spin-polarised): 19 s on 16 vCPUs (AMD EPYC).", "phonopy, phonon spectrum and thermal properties from given force constants (10 atoms): 3 s on 4 vCPUs (AMD EPYC).", "phonopy, phonon density of states from given force constants (10 atoms): 2 s on 4 vCPUs (AMD EPYC).", "Together these used 2.1 vCPU-hours."]}}